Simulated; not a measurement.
{"material": "bilayer PtI₄", "family": "bilayers of layered halides, oxides and other crystals", "design": {"layer": "PtI4"}, "joint": "bilayer PtI₄", "method": "Two layers in vacuum, at 0 K, with their atoms and lattice relaxed in r²SCAN+rVV10 (PAW, 500 eV, and 700 eV for the lattice). They are also pressed up to 1.2 Å closer and relaxed again, and the lower minimum is kept. Stiffnesses are those between the layers' centres of mass, with each plane of atoms free to move as a whole, and that for shear is the mean of two directions. The parted layers keep the joint's lattice. Where a crystal has two unlike gaps that alternate, only one is calculated. Band gaps are found on a k-mesh, where any spin–orbit shift is r²SCAN's, and any shift to HSE06 is interpolated from a mesh that may be coarser. Energies and forces have no spin–orbit coupling or dipole correction. No other stacking, magnetic order or charge-density wave is sought.", "check_against_measurements": {"summary": "The gap was compared with those of 43 bulk crystals (Crystallography Open Database), 36 of them with halogens outermost. On the 40 that gave a value it was 0.02 Å too wide on average, and 0.11 Å off in a change between two of them, against 1.0 Å for predicting none. Only three had gaps under 2 Å, which came out about 0.16 Å too narrow, and without them the error is 0.09 Å against 0.46. All but one had at most 8 atoms in a layer's cell, as only half of the list does. The comparison leaves out hydroxides, which are unchecked, and five layers with pnictogens outermost that had been compared earlier, one of which was 1.1 Å wider than its bulk crystal. The stiffnesses were compared with 13 crystals' each, nearly all from a bulk crystal's elastic constants or vibrations, which needn't be a bilayer's. A change in the shear stiffness was off by a factor of 2.3, against 2.7 for predicting none, and one in the normal stiffness by a factor of 2.6, which is no better than predicting none. Without that same pnictogen the factors are 1.5 and 1.9. The work of separation is unchecked.", "properties": {"gap between the layers": {"bar": "met", "least_change_taken_as_resolved": "0.35 Å"}}, "failed": {"normal stiffness": "an error in a change of 0.96 in the logarithm, against a bar of 0.25 and 0.88 for predicting no change"}}, "start": "The layers began as they lie in a library's structure of the crystal, in space group 61, which a learned potential had relaxed. Their gap began at 1.79 Å. Once relaxed, they were pressed 1.2 Å closer and relaxed again, which led to the same energy, within 0.002 J/m².", "spins": "The calculation has no spin polarisation.", "k_mesh": [8, 4], "values": {"normal_stiffness_GPa_per_nm": 39.0, "breathing_mode_per_cm": 22.6, "breathing_mode_share_of_rigid_motion": 0.92, "shear_stiffness_GPa_per_nm": 15.0, "shear_modes_per_cm": [11.3, 15.7], "gap_between_outermost_nuclei_angstrom": 1.235, "nearest_atoms": "I–I", "nearest_distance_angstrom": 3.97, "work_of_separation_J_per_m2": 0.268, "rigid_pull_angstrom_and_J_per_m2": [[-0.361, 0.0364], [-0.181, 0.0078], [-0.001, 0.0], [0.179, 0.0057], [0.359, 0.0195], [0.539, 0.038], [0.719, 0.0584], [0.899, 0.0791], [1.079, 0.0992]], "one_layer_as_it_lies_in_the_joint": {"method": "HSE06 plus r²SCAN's spin–orbit shift", "band_gap_eV": 1.58}, "bilayer": {"method": "r²SCAN+rVV10, as HSE06 gave no result, plus r²SCAN's spin–orbit shift", "band_gap_eV": 0.82}}, "structure_before_relaxing": {"lattice_angstrom": [[7.0568, 0.0, 0.0], [0.0, 16.1544, 0.0], [0.0, 0.0, 25.92]], "symbols": ["Pt", "I", "I", "I", "I", "I", "I", "Pt", "I", "I", "I", "I", "I", "Pt", "I", "I", "Pt", "I", "I", "I", "Pt", "I", "I", "I", "I", "I", "I", "Pt", "I", "I", "I", "I", "I", "Pt", "I", "I", "Pt", "I", "I", "I"], "positions_angstrom": [[2.889, 5.017, 10.468], [4.18, 3.153, 8.98], [0.651, 4.925, 8.98], [3.962, 6.976, 8.897], [1.819, 6.883, 12.064], [5.087, 5.066, 11.985], [1.558, 3.011, 11.985], [6.417, 3.06, 10.468], [5.348, 9.271, 7.015], [0.433, 9.179, 10.183], [5.348, 1.194, 12.064], [0.433, 1.102, 8.897], [1.558, 11.088, 7.094], [6.417, 11.137, 8.611], [3.962, 15.053, 10.183], [1.819, 14.96, 7.015], [2.889, 13.094, 8.611], [0.651, 13.002, 10.099], [4.18, 11.23, 10.099], [5.087, 13.144, 7.094], [0.64, 5.017, 17.309], [2.877, 4.925, 15.821], [6.623, 6.976, 15.737], [5.498, 5.066, 18.826], [1.709, 6.883, 18.905], [1.97, 3.011, 18.826], [6.406, 3.153, 15.821], [4.168, 3.06, 17.309], [5.237, 9.271, 13.856], [3.095, 9.179, 17.023], [5.237, 1.194, 18.905], [3.095, 1.102, 15.737], [1.97, 11.088, 13.935], [4.168, 11.137, 15.452], [6.623, 15.053, 17.023], [1.709, 14.96, 13.856], [0.64, 13.094, 15.452], [2.877, 13.002, 16.94], [5.498, 13.144, 13.935], [6.406, 11.23, 16.94]], "layer": [0, 0, 0, 0, 0, 0, 0, 0, 0, 0, 0, 0, 0, 0, 0, 0, 0, 0, 0, 0, 1, 1, 1, 1, 1, 1, 1, 1, 1, 1, 1, 1, 1, 1, 1, 1, 1, 1, 1, 1]}, "structure": {"lattice_angstrom": [[6.8628, 0.0, 0.0], [0.0, 15.6745, 0.0], [0.0, 0.0, 25.92]], "symbols": ["Pt", "I", "I", "I", "I", "I", "I", "Pt", "I", "I", "I", "I", "I", "Pt", "I", "I", "Pt", "I", "I", "I", "Pt", "I", "I", "I", "I", "I", "I", "Pt", "I", "I", "I", "I", "I", "Pt", "I", "I", "Pt", "I", "I", "I"], "positions_angstrom": [[2.791, 4.879, 10.742], [4.009, 2.998, 9.253], [0.578, 4.839, 9.253], [3.827, 6.765, 9.131], [1.732, 6.721, 12.343], [4.968, 4.963, 12.268], [1.536, 2.875, 12.268], [6.222, 2.958, 10.742], [5.246, 8.906, 7.076], [0.456, 8.906, 10.26], [5.163, 1.117, 12.343], [0.396, 1.073, 9.131], [1.596, 10.728, 7.132], [6.277, 10.794, 8.651], [3.887, 14.605, 10.26], [1.815, 14.605, 7.076], [2.846, 12.718, 8.651], [0.63, 12.673, 10.142], [4.061, 10.839, 10.142], [5.027, 12.784, 7.132], [0.586, 4.881, 17.27], [2.802, 4.836, 15.779], [6.407, 6.768, 15.661], [5.267, 4.947, 18.789], [1.617, 6.768, 18.845], [1.836, 2.89, 18.789], [6.233, 3.002, 15.779], [4.017, 2.957, 17.27], [5.131, 8.954, 13.578], [3.036, 8.91, 16.79], [5.048, 1.069, 18.845], [2.976, 1.069, 15.661], [1.895, 10.712, 13.653], [4.072, 10.796, 15.179], [6.467, 14.602, 16.79], [1.7, 14.558, 13.578], [0.641, 12.716, 15.179], [2.854, 12.676, 16.668], [5.327, 12.8, 13.653], [6.285, 10.835, 16.668]], "layer": [0, 0, 0, 0, 0, 0, 0, 0, 0, 0, 0, 0, 0, 0, 0, 0, 0, 0, 0, 0, 1, 1, 1, 1, 1, 1, 1, 1, 1, 1, 1, 1, 1, 1, 1, 1, 1, 1, 1, 1]}, "run_times": ["r²SCAN+rVV10 relaxation of the lattice in the DFT code, 2 runs (40 atoms): 1,084 to 1,244 s each on 16 vCPUs (AMD EPYC).", "r²SCAN+rVV10 relaxation, 3 runs (20 to 40 atoms): 73 to 483 s each on 16 vCPUs (AMD EPYC).", "r²SCAN+rVV10 single points, 16 runs (40 atoms): 327 to 1,016 s each on 16 vCPUs (AMD EPYC, Intel Xeon).", "r²SCAN+rVV10 band edges, 4 runs (20 to 40 atoms): 39 to 113 s each on 16 vCPUs (AMD EPYC).", "r²SCAN spin–orbit band edges, 2 runs (20 to 40 atoms): 264 to 590 s each on 60 vCPUs (AMD EPYC).", "HSE06 band edges (20 atoms): 940 s on 16 vCPUs (AMD EPYC).", "a step, with no result as it stopped with an error, 2 runs: 24 to 28 s each on 16 vCPUs (AMD EPYC)."]}